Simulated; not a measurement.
{"formula": "LaEuCoH6", "space_group": "F-43m", "property": "orbital make-up of the electronic states", "method": {"name": "r²SCAN, with Löwdin's projections of the states", "program": "our DFT code", "known_error": "In our tests on 61 crystals, our DFT code and VASP agreed within 0.05 eV on a centre and 1 point on a share nine times in ten, but another choice of orbitals often changes a share by 10 to 60% of itself, and typically moves a centre by 0.1 eV, or by 0.3 for an early metal's d and 0.7 for a metal's p."}, "notes": ["Our DFT code projects the states on free atoms' orbitals, made orthogonal by Löwdin's method, and our own script averages over energy, so counts and shares are approximate.", "A shell's centre is the mean energy of the middle 80% of its filled states, over all its element's atoms, and its marks are the means around their 10% and 90% points. Its count includes its share of the bonds, so a formally empty shell has one too.", "Energies are from the Fermi level, and states are counted down to −12 eV, or −17 for La 5d and Eu 5d. A shell may have gaps between its marks, so its centre is a mean and needn't be a level. Weight in a distant band can pull a mark far out, and the centre too.", "Densities of states are of both spins, and are converged to about 5%, except beside narrow peaks and in dips. Those at the Fermi level are averaged over about 0.1 eV, so beside a steep edge they take in its tail.", "The rest of the states lies in shells that aren't named, such as most elements' outer s, or in no orbital, as between the atoms. Most metals' empty p shells aren't projected on, so their neighbours' counts and shares take in part of that weight.", "The d shells of La and Eu are wide enough to take in part of the neighbours' states, so their weight in the filled states and at the Fermi level can be too high.", "The f shell of La is empty in the free atom, so its count is mixed in from other states, and its weight in the filled states and at the Fermi level depends much on the projection.", "These states are calculated without spin–orbit coupling, which would split Eu 4f.", "The remaining notes are on the crystal's structure and ground state.", "r²SCAN can make the volume of a compound of divalent Eu 5% too small.", "r²SCAN can give a metal moments that are too large, or that the real one lacks, and can choose the wrong order.", "r²SCAN puts the magnetic metals Cr, Fe and Co too low in energy beside many of their compounds, so this crystal's energy above the hull may be too high."], "caution": "The crystal's structure or ground state is in some doubt; see the notes after the results.", "values": {"filled_shells": {"La 5d": {"electrons_per_atom": 2.0, "centre_eV": -4.28, "lower_mark_eV": -6.8, "upper_mark_eV": -0.8}, "La 4f": {"electrons_per_atom": 0.2, "centre_eV": -3.44, "lower_mark_eV": -5.6, "upper_mark_eV": -0.7}, "Eu 5d": {"electrons_per_atom": 1.6, "centre_eV": -4.51, "lower_mark_eV": -7.1, "upper_mark_eV": -1.0}, "Eu 4f": {"electrons_per_atom": 6.9, "centre_eV": -0.52, "lower_mark_eV": -0.6, "upper_mark_eV": -0.4}, "Co 3d": {"electrons_per_atom": 7.8, "centre_eV": -2.87, "lower_mark_eV": -5.8, "upper_mark_eV": -1.7}, "H 1s": {"electrons_per_atom": 1.2, "centre_eV": -5.46, "lower_mark_eV": -7.5, "upper_mark_eV": -3.9}}, "states_at_the_fermi_level_per_eV_per_atom": 0.016, "mean_states_per_eV_per_atom_in_ranges_from_the_fermi_level": {"−1.5 to 0 eV": 0.62, "−0.3 to 0 eV": 0.093, "0 to 0.3 eV": 0.034, "0 to 1.5 eV": 0.46}, "shares_at_the_fermi_level_percent": {"Eu 4f": 34, "La 5d": 23, "Eu 5d": 19, "H 1s": 10, "Co 3d": 8, "La 4f": 5, "the rest": 1}, "states_at_the_fermi_level_per_eV_per_atom_of_its_element": {"La 5d": 0.032, "La 4f": 0.006, "Eu 5d": 0.027, "Eu 4f": 0.048, "Co 3d": 0.012, "H 1s": 0.002}}, "structure": {"cell": {"a": 7.292}, "sites": [["La", "4a", 0, 0, 0], ["Eu", "4b", 0.5, 0.5, 0.5], ["Co", "4c", 0.25, 0.25, 0.25], ["H", "24g", 0.0181, 0.25, 0.25]], "relaxed_in": "r²SCAN", "starting_structure": "a calculated one, made by putting other elements into a structure from the Materials Project or the Crystallography Open Database and relaxing it with the learned potential PET-OMat"}, "ground_state": {"method": "r²SCAN", "program": "our DFT code", "energy_above_hull_meV_per_atom": 7, "magnetic_order": "ferromagnetic"}, "notes_on_the_results": {"notes": ["Within 1.5 eV of the Fermi level the density of states, per eV and atom and averaged over about 0.1 eV, is highest (3.20) at −0.50 eV. It stays above half of that from −0.62 to −0.43 eV. Within 1.5 eV of the Fermi level it is lowest (0.011) at +0.05 eV.", "The remaining notes are on the crystal's structure and ground state.", "r²SCAN puts europium's filled 4f states too high, which often closes a gap, and then makes its magnetic order unreliable. In that functional the crystal's electrons nearly fill whole bands, so the real one may well be a semiconductor."]}, "run_times": {"this_property": ["Our DFT code, r²SCAN single point with density of states (9 atoms, 7×7×7 k-mesh, 16×16×16 k-mesh for the density of states, spin-polarised): 26 s on 16 vCPUs (Intel Xeon)."]}}